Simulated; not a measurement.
{"formula": "CaAgBiS3", "space_group": "P2_1/m", "property": "effective masses", "method": {"name": "r²SCAN without spin–orbit coupling or phonons, as the bare bands' conductivity masses, averaged over each edge's carriers at 300 K", "program": "The DFT code and BoltzTraP2 26.3.1", "known_error": "Without spin–orbit coupling, masses in compounds of Tl, Pb, Bi, Po or At can be far off, and in our tests on two lead chalcogenides were about four times the measured ones or more."}, "notes": ["A carrier's mass is the harmonic mean over directions.", "The distance to the next band is the least at one k-point, among the states within 0.1 eV of the edge.", "Spin–orbit coupling on its heavy atoms can change the masses markedly.", "Values are capped at 50 mₑ. A heavier mass is only rough, and the interpolation's noise can make it far too light.", "Coordinates of k are in the reciprocal axes of the conventional cell.", "The remaining notes are on the crystal's structure and ground state.", "r²SCAN puts Cu's and Ag's filled d levels too high, so such a compound's gap is typically 0.6 to 1.1 eV too narrow, and can close.", "With spin–orbit coupling a gap in r²SCAN is usually too narrow, so it needn't be nearer the real one than the gap without."], "structure": {"cell": {"a": 8.244, "b": 3.981, "c": 8.778, "beta": 102.09}, "sites": [["Ag", "2e", 0.0972, 0.25, 0.0843], ["Ca", "2e", 0.186, 0.25, 0.7346], ["Bi", "2e", 0.6709, 0.25, 0.6654], ["S", "2e", 0.0979, 0.25, 0.3795], ["S", "2e", 0.5812, 0.25, 0.3478], ["S", "2e", 0.754, 0.25, 0.0151]], "relaxed_in": "r²SCAN", "starting_structure": "a calculated one from the Alexandria database"}, "values": {"electron_mass_mₑ": 0.41, "electron_masses_by_direction_mₑ": {"along b": 0.19, "at 2° from a": 0.54, "at 2° from the normal to the ab plane": 5.9}, "electron_density_of_states_mass_mₑ": 0.84, "effective_density_of_conduction_states_at_300_K_per_cm3": 1.9e+19, "conduction_bottom_at": "zone-boundary point k = (0.5, 0, −0.5)", "distance_to_the_next_conduction_band_eV": 0.35, "hole_mass_mₑ": 1.4, "hole_masses_by_direction_mₑ": {"along b": 0.5, "at 3° from a": 11, "at 3° from the normal to the ab plane": "over 50"}, "hole_density_of_states_mass_mₑ": 3.6, "effective_density_of_valence_states_at_300_K_per_cm3": 1.7e+20, "valence_top_at": "zone-boundary point k = (0, 0, 0.5)", "distance_to_the_next_valence_band_eV": 0.17}, "ground_state": {"method": "r²SCAN", "program": "dft", "energy_above_hull_meV_per_atom": 97, "magnetic_order": "none"}, "notes_on_the_results": {"notes": ["Holes, whose edge lies at the zone-boundary point k = (0, 0, 0.5): 0.50 mₑ along b, 10.7 at 3° from a and 60 at 3° from the normal to the ab plane, with a harmonic mean of 1.42. Their density-of-states mass, with all bands and valleys, is 3.60 mₑ. At the edge's own wavevector, the next band lies 0.33 eV lower. Among the states within 0.1 eV of the edge, that vertical distance falls to about 0.17 eV."]}, "run_times": {"this_property": ["r²SCAN single point with band energies, 2 runs (12 atoms, 36 k-points): 12 s (bands at 1 k-point) and 26 s (bands at 56 k-points) on 4 vCPUs (AMD EPYC).", "r²SCAN single point with band energies, 5 runs (12 atoms, 36 k-points): from 12 s (bands at 201 k-points) to 21 s (bands at 320 k-points) on 16 vCPUs (AMD EPYC), summing to 75 s.", "BoltzTraP2, band interpolation and Boltzmann transport (12 atoms, 4 bands, 734 irreducible k-points): 24 s on 4 vCPUs (Intel Xeon).", "Together these used 24 vCPU-minutes."]}}